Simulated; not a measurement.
{"formula": "BiFeO3", "space_group": "P4mm", "property": "infrared spectrum", "method": {"name": "PBEsol+U (U = 3.5 eV on Fe), from the harmonic vibrations at Γ and the Born charges", "program": "dft", "known_error": "In our tests of r²SCAN on 200 measured infrared and Raman lines of 41 crystals, half of the frequencies were within 1.6% and nine in ten within 7%, soft ones worst, but no intensity was compared with a measurement; none of those tests was in PBEsol+U."}, "notes": ["By symmetry, the optical modes are B1, seen in Raman spectra alone; and 3A1 + 4E, seen in both Raman and infrared spectra.", "The lines are at their harmonic, transverse frequencies, and a negative one is imaginary. Stability away from Γ wasn't calculated. Intensities are areas, averaged over directions and for a mole of the formula as it's written. A relative one has the largest as 100, and is null where symmetry forbids the line. Brackets give the direction of the field that is absorbed. Only the main shares of the kinetic energy are given. A line with no motion named may still stretch bonds.", "The values leave out spin–orbit coupling.", "The remaining notes are on the crystal's structure and ground state.", "In our tests on oxides, the gap in r²SCAN with a U missed measured ones by 0.5 eV on average, and was about as often too wide as too narrow.", "With spin–orbit coupling a gap in r²SCAN+U is usually too narrow, so it needn't be nearer the real one than the gap without.", "r²SCAN+U can choose the wrong magnetic order, or give one to a crystal that really has none."], "structure": {"cell": {"a": 3.721, "c": 4.788}, "sites": [["Bi", "1a", 0, 0, 0], ["Fe", "1b", 0.5, 0.5, 0.4299], ["O", "1b", 0.5, 0.5, 0.8123], ["O", "2c", 0.5, 0, 0.2826]], "relaxed_in": "r²SCAN+U (U = 2.5 eV on Fe)", "starting_structure": "a calculated one from the Open Quantum Materials Database"}, "values": {"infrared_active_lines": 7, "strongest_line_cm-1": null, "as_calculated_for_the_unstable_structure": {"strongest_line_cm-1": 350, "its_intensity_km_per_mol": 1615, "total_intensity_km_per_mol": 4930, "highest_polar_longitudinal_frequency_cm-1": 681, "lines": [{"frequency_cm-1": -52, "symmetry": "E (⊥ c)", "relative_intensity": 77, "raman_active": true, "kinetic_energy": "O 60%, Bi 26%"}, {"frequency_cm-1": 199, "symmetry": "E (⊥ c)", "relative_intensity": 14, "raman_active": true, "kinetic_energy": "O 47%, Fe 46%"}, {"frequency_cm-1": 224, "symmetry": "A1 (∥ c)", "relative_intensity": 6, "raman_active": true, "kinetic_energy": "Fe 46%, Bi 32%, O 23%"}, {"frequency_cm-1": 324, "symmetry": "B1", "relative_intensity": null, "raman_active": true, "kinetic_energy": "O 100%"}, {"frequency_cm-1": 350, "symmetry": "E (⊥ c)", "relative_intensity": 100, "raman_active": true, "kinetic_energy": "O 85%, Fe 15%"}, {"frequency_cm-1": 405, "symmetry": "A1 (∥ c)", "relative_intensity": 60, "raman_active": true, "kinetic_energy": "O 75%, Fe 24%"}, {"frequency_cm-1": 583, "symmetry": "E (⊥ c)", "relative_intensity": 21, "raman_active": true, "kinetic_energy": "O 93%", "motion": "stretches Fe–O"}, {"frequency_cm-1": 620, "symmetry": "A1 (∥ c)", "relative_intensity": 27, "raman_active": true, "kinetic_energy": "O 87%", "motion": "stretches Fe–O"}]}}, "ground_state": {"method": "r²SCAN+U", "program": "dft", "energy_above_hull_meV_per_atom": 19, "magnetic_order": "antiferromagnetic"}, "notes_on_the_results": {"notes": ["Perturbation theory here doesn't take r²SCAN+U with spin, so the crystal was relaxed again in PBEsol+U, with a U of 3.5 eV on Fe. These results are for that crystal, and the structure that is given is the one from which it began. The new cell is 1.1% smaller, and its gap on the k-mesh is 1.71 eV.", "No line or strength counts as a value, since the structure is unstable.", "The Born charges, as means over directions and each element's atoms, are 4.75 for Bi, 3.29 for Fe and −2.68 for O.", "An imaginary frequency means that in PBEsol+U the crystal would distort along that vibration. Moving the atoms along the vibration at 52i cm⁻¹ would lower the space group to Cm or Pm, or further, depending on how its components are combined.", "The remaining notes are on the crystal's structure and ground state.", "Another structure of this formula, a measured one (COD 2102909) in space group R3c, lies 15 meV per atom below the crystal."]}, "run_times": {"this_property": ["PBEsol+U single point (10 atoms, 72 k-points, spin-polarised): 4 s on 4 vCPUs (AMD EPYC).", "PBEsol+U relaxation (10 atoms, 72 k-points, spin-polarised, 9 steps): 20 s on 4 vCPUs (AMD EPYC).", "PBEsol+U relaxation (10 atoms, 288 k-points, spin-polarised, 2 steps): 6 s on 16 vCPUs (AMD EPYC).", "PBEsol+U single point with band energies, 2 runs (10 atoms, 288 k-points, spin-polarised): 9 s (bands at 6 k-points) and 17 s (bands at 54 k-points) on 4 vCPUs (AMD EPYC).", "PBEsol+U DFPT Γ-point phonons, permittivity and Born charges with their ground state (10 atoms, 108 k-points, 144-point k-mesh for the field's response in a reduced basis, spin-polarised): 5.3 min on 16 vCPUs (AMD EPYC).", "Together these used 90 vCPU-minutes."]}}